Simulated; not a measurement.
{"material": "amorphous Ta₀.₆Si₀.₄O₁.₆₇N₀.₄₂ on GaN", "family": "amorphous insulators on GaN and silicon carbide", "design": {"channel": "GaN", "host": "Ta", "guest": "Si", "share": 0.4, "nitrogen": 0.2}, "what": "one cell of amorphous Ta₀.₆Si₀.₄O₁.₆₇N₀.₄₂", "formula": "Ta21N15O58Si14", "method": "Quenched from the melt with the learned potential PET-MAD, which also gave the vibrations, and relaxed with its cell in r²SCAN (our DFT code). The gap with vibrations is from one snapshot, so its difference from the gap at rest is noisy. A gap is at Γ. It passes over one filled level for every 20 anions, and up to as many empty ones that are spread over fewer than ten atoms. The optical permittivity is from r²SCAN in VASP.", "check_against_measurements": {"summary": "Barriers for holes were compared with 18 photoemission values from three groups, mostly of simple oxides on GaN. A change of insulator within one group's values was 0.63 eV off, against 1.03 eV for predicting no change, but among the metal oxides alone it was hardly better than predicting no change. Barriers for electrons failed the same check (1.6 eV off, no better than no change), and oxynitrides, the interface's own dipole and the other properties are unchecked.", "properties": {"barrier for holes": {"bar": "missed, with an error in a change of 0.63 eV, where 0.5 was allowed and predicting no change gives 1.03", "least_change_taken_as_resolved": "0.65 eV"}}, "failed": {"barrier for electrons": "an error in a change of 1.63 eV, against a bar of 0.50 and 1.60 for predicting no change"}}, "caveats": ["The hybrid's gaps of these glasses can miss those of real films by about 2 eV either way. Silica's is 9.9 eV against a measured 8.9 (Afanas'ev and Stesmans, 2000), and MgO's barriers on GaN are 2.3 eV for holes and 0.1 for electrons, against a measured 1.2 and 2.8 (Supardan and colleagues, 2019)."], "caution": "Some of these results are doubtful; see the notes after them.", "quench_ps": 13.8, "partly_crystallised": false, "density_g_cm3": 5.512, "optical_permittivity_zz": 3.639, "gap_ev": {"r2scan": 3.191, "hse06": 4.035, "dielectric_dependent_pbe0": 4.997, "dielectric_dependent_pbe0_with_vibrations": 5.028}, "cations": {"Si": {"anions_around": 4.0, "median_bond_angstrom": 1.636}, "Ta": {"anions_around": 5.333, "median_bond_angstrom": 1.939}}, "largest_force_left_ev_angstrom": 0.038, "structure_from_learned_potential": {"lattice_angstrom": [[11.731, 0.0, 0.0], [0.0, 11.731, 0.0], [0.0, 0.0, 11.731]], "sites_fractional": [["Si", 0.553, 0.1221, 0.3311], ["O", 0.3676, 0.7704, 0.9341], ["O", 0.173, 0.3215, 0.3953], ["Si", 0.0725, 0.4133, 0.6968], ["O", 0.2536, 0.2352, 0.6629], ["O", 0.4385, 0.3287, 0.79], ["O", 0.21, 0.7837, 0.7331], ["O", 0.7559, 0.3405, 0.3846], ["O", 0.801, 0.9428, 0.503], ["O", 0.0421, 0.1302, 0.562], ["N", 0.3281, 0.8541, 0.5124], ["O", 0.6294, 0.4652, 0.7766], ["O", 0.3692, 0.4888, 0.1376], ["N", 0.6337, 0.1708, 0.7032], ["Ta", 0.8088, 0.2241, 0.2821], ["Si", 0.7798, 0.1639, 0.7558], ["Ta", 0.2921, 0.6843, 0.4308], ["O", 0.5569, 0.6705, 0.8602], ["Si", 0.6967, 0.5902, 0.142], ["Ta", 0.2837, 0.3121, 0.8107], ["O", 0.8025, 0.322, 0.0075], ["Si", 0.432, 0.7156, 0.8258], ["Ta", 0.9146, 0.3821, 0.9153], ["O", 0.6946, 0.937, 0.7277], ["O", 0.2364, 0.1777, 0.1895], ["O", 0.963, 0.9013, 0.2004], ["O", 0.7767, 0.7021, 0.1545], ["Ta", 0.6028, 0.3059, 0.7952], ["N", 0.7993, 0.0846, 0.8781], ["O", 0.9553, 0.9048, 0.9542], ["O", 0.9068, 0.6869, 0.5876], ["N", 0.2021, 0.442, 0.7586], ["Ta", 0.1647, 0.2031, 0.0376], ["Si", 0.267, 0.7481, 0.0269], ["O", 0.3198, 0.9759, 0.7016], ["Ta", 0.8696, 0.8182, 0.092], ["O", 0.7443, 0.4927, 0.2281], ["N", 0.0066, 0.5381, 0.3782], ["N", 0.1713, 0.7742, 0.372], ["Ta", 0.8907, 0.6308, 0.4404], ["Si", 0.0898, 0.9401, 0.9503], ["N", 0.5409, 0.9885, 0.282], ["Si", 0.2483, 0.48, 0.0764], ["Ta", 0.8754, 0.9281, 0.3345], ["Ta", 0.9419, 0.9954, 0.5837], ["Ta", 0.1987, 0.917, 0.434], ["O", 0.7151, 0.5528, 0.0086], ["Ta", 0.2015, 0.6198, 0.7301], ["N", 0.5483, 0.4646, 0.3558], ["O", 0.9287, 0.906, 0.7176], ["Ta", 0.0738, 0.4107, 0.307], ["Ta", 0.734, 0.1609, 0.0083], ["Si", 0.2984, 0.1151, 0.2985], ["O", 0.0077, 0.3328, 0.7879], ["Ta", 0.9234, 0.6424, 0.7499], ["O", 0.0012, 0.4942, 0.9938], ["O", 0.4495, 0.7941, 0.7138], ["O", 0.4209, 0.1725, 0.3287], ["O", 0.6155, 0.1208, 0.4581], ["O", 0.7854, 0.298, 0.7929], ["N", 0.2016, 0.6117, 0.0237], ["O", 0.2526, 0.3681, 0.9858], ["O", 0.6452, 0.196, 0.2558], ["O", 0.3499, 0.6076, 0.793], ["N", 0.4388, 0.7139, 0.3441], ["O", 0.3109, 0.7833, 0.1502], ["N", 0.5427, 0.8339, 0.1309], ["O", 0.2468, 0.6221, 0.5773], ["O", 0.752, 0.5533, 0.4415], ["O", 0.0309, 0.2722, 0.0065], ["Ta", 0.8059, 0.9003, 0.8321], ["N", 0.7897, 0.7281, 0.8071], ["O", 0.9773, 0.7034, 0.0556], ["O", 0.5217, 0.9655, 0.5905], ["O", 0.2231, 0.1103, 0.4207], ["O", 0.8514, 0.0961, 0.3579], ["O", 0.127, 0.9757, 0.8219], ["O", 0.1127, 0.0514, 0.0306], ["O", 0.9559, 0.3101, 0.2714], ["O", 0.1643, 0.8348, 0.9938], ["O", 0.5638, 0.6048, 0.1623], ["O", 0.8341, 0.1564, 0.1349], ["O", 0.6054, 0.2502, 0.942], ["O", 0.2399, 0.1792, 0.896], ["O", 0.2961, 0.5432, 0.3524], ["O", 0.2971, 0.9736, 0.2908], ["Si", 0.4095, 0.8956, 0.6282], ["Ta", 0.6981, 0.5921, 0.857], ["O", 0.8643, 0.7674, 0.363], ["N", 0.8538, 0.5127, 0.8169], ["O", 0.012, 0.9511, 0.4237], ["N", 0.0593, 0.6617, 0.8408], ["Si", 0.1942, 0.9188, 0.7169], ["O", 0.1508, 0.435, 0.1684], ["Ta", 0.6664, 0.0433, 0.5907], ["Si", 0.6897, 0.459, 0.3548], ["Ta", 0.4327, 0.8483, 0.2414], ["Si", 0.6215, 0.9474, 0.1672], ["N", 0.8336, 0.1082, 0.6365], ["O", 0.7556, 0.8638, 0.986], ["O", 0.0417, 0.5434, 0.662], ["O", 0.122, 0.9363, 0.5978], ["Si", 0.0598, 0.6208, 0.9804], ["O", 0.7547, 0.9206, 0.2114], ["O", 0.0683, 0.3506, 0.5764], ["Ta", 0.4499, 0.5544, 0.2714], ["Ta", 0.1602, 0.2253, 0.5316], ["O", 0.6375, 0.0481, 0.0699]]}, "structure_after_r2scan": {"lattice_angstrom": [[11.623, -0.063, 0.007], [-0.063, 11.782, 0.092], [0.007, 0.092, 11.73]], "sites_fractional": [["Si", 0.554, 0.1222, 0.3289], ["O", 0.3703, 0.7707, 0.9353], ["O", 0.1778, 0.3236, 0.3955], ["Si", 0.0725, 0.413, 0.6948], ["O", 0.2562, 0.2376, 0.6632], ["O", 0.4408, 0.3267, 0.7876], ["O", 0.211, 0.7826, 0.7335], ["O", 0.7523, 0.3361, 0.3852], ["O", 0.7995, 0.9453, 0.5034], ["O", 0.046, 0.1292, 0.5647], ["N", 0.3283, 0.8524, 0.5109], ["O", 0.6299, 0.4648, 0.7797], ["O", 0.3702, 0.4888, 0.1369], ["N", 0.6359, 0.1695, 0.7012], ["Ta", 0.8108, 0.2259, 0.28], ["Si", 0.7818, 0.1634, 0.755], ["Ta", 0.2887, 0.6862, 0.4298], ["O", 0.5573, 0.67, 0.8629], ["Si", 0.6975, 0.5902, 0.1452], ["Ta", 0.285, 0.3127, 0.8098], ["O", 0.8003, 0.323, 0.0079], ["Si", 0.432, 0.7148, 0.8268], ["Ta", 0.9141, 0.3826, 0.9144], ["O", 0.6933, 0.937, 0.7293], ["O", 0.2357, 0.1788, 0.1894], ["O", 0.964, 0.9013, 0.2006], ["O", 0.7783, 0.7016, 0.1602], ["Ta", 0.605, 0.3053, 0.7933], ["N", 0.7987, 0.0831, 0.8788], ["O", 0.9562, 0.9043, 0.9542], ["O", 0.9052, 0.6841, 0.5848], ["N", 0.2027, 0.4419, 0.7568], ["Ta", 0.1635, 0.2039, 0.0374], ["Si", 0.2673, 0.7481, 0.0272], ["O", 0.3217, 0.9743, 0.6988], ["Ta", 0.872, 0.8177, 0.0925], ["O", 0.7433, 0.4897, 0.2294], ["N", 0.0071, 0.5414, 0.3775], ["N", 0.168, 0.7775, 0.3726], ["Ta", 0.8876, 0.6298, 0.4383], ["Si", 0.0918, 0.9414, 0.9496], ["N", 0.5404, 0.9889, 0.2823], ["Si", 0.2487, 0.4801, 0.0748], ["Ta", 0.8742, 0.9292, 0.3342], ["Ta", 0.9429, 0.9958, 0.5841], ["Ta", 0.1982, 0.918, 0.4341], ["O", 0.7167, 0.554, 0.0125], ["Ta", 0.2014, 0.6186, 0.7303], ["N", 0.5438, 0.4617, 0.3573], ["O", 0.9286, 0.9039, 0.718], ["Ta", 0.0776, 0.4151, 0.3091], ["Ta", 0.7332, 0.1602, 0.0077], ["Si", 0.2978, 0.1172, 0.2988], ["O", 0.0053, 0.3335, 0.7865], ["Ta", 0.9227, 0.6442, 0.748], ["O", 0.0016, 0.4931, 0.9937], ["O", 0.4506, 0.793, 0.7137], ["O", 0.4223, 0.1738, 0.3265], ["O", 0.6163, 0.1219, 0.4559], ["O", 0.7865, 0.2962, 0.7931], ["N", 0.2023, 0.6122, 0.023], ["O", 0.2532, 0.3699, 0.9849], ["O", 0.6452, 0.1965, 0.2504], ["O", 0.3498, 0.6064, 0.7959], ["N", 0.4385, 0.712, 0.3446], ["O", 0.3084, 0.781, 0.1521], ["N", 0.5402, 0.8345, 0.1343], ["O", 0.2482, 0.6225, 0.5775], ["O", 0.7489, 0.5486, 0.4422], ["O", 0.0286, 0.2712, 0.0054], ["Ta", 0.805, 0.9004, 0.8336], ["N", 0.7902, 0.7277, 0.8097], ["O", 0.9771, 0.7019, 0.055], ["O", 0.5229, 0.9634, 0.5866], ["O", 0.2234, 0.1113, 0.4208], ["O", 0.8535, 0.0979, 0.3562], ["O", 0.1291, 0.976, 0.8204], ["O", 0.1128, 0.0512, 0.0299], ["O", 0.9581, 0.3134, 0.2753], ["O", 0.1663, 0.836, 0.9929], ["O", 0.5638, 0.6069, 0.1662], ["O", 0.8356, 0.1565, 0.1339], ["O", 0.6034, 0.2472, 0.9399], ["O", 0.2374, 0.1813, 0.8957], ["O", 0.2894, 0.5463, 0.3495], ["O", 0.2963, 0.9763, 0.2898], ["Si", 0.4097, 0.8933, 0.6266], ["Ta", 0.6981, 0.5914, 0.8601], ["O", 0.8632, 0.7701, 0.3651], ["N", 0.8526, 0.5138, 0.8162], ["O", 0.0123, 0.9547, 0.4229], ["N", 0.0589, 0.6603, 0.84], ["Si", 0.1948, 0.9169, 0.7164], ["O", 0.1499, 0.4364, 0.1671], ["Ta", 0.6663, 0.0443, 0.5898], ["Si", 0.687, 0.4546, 0.3563], ["Ta", 0.4296, 0.8486, 0.2437], ["Si", 0.6204, 0.9476, 0.1683], ["N", 0.8374, 0.1081, 0.6377], ["O", 0.7544, 0.8625, 0.988], ["O", 0.0421, 0.5434, 0.6619], ["O", 0.1211, 0.9334, 0.5977], ["Si", 0.0593, 0.6203, 0.98], ["O", 0.7542, 0.9204, 0.2124], ["O", 0.069, 0.351, 0.5748], ["Ta", 0.4474, 0.5531, 0.2724], ["Ta", 0.1629, 0.2277, 0.5322], ["O", 0.6362, 0.0466, 0.0687]]}, "notes_on_the_results": {"known_limit": "Against 12 measured cases on GaN and SiC, ten of this method's conduction edges were within about 0.8 eV, as often high as low. MgO's was about 3 eV too low, and that of an oxide of Al and Ti 1.5 eV too high. So a change in the barrier for electrons between insulators was no better than predicting none. "}, "run_times": ["r²SCAN and HSE06 on the channel's crystal in our DFT code (4 atoms): 11 s on 16 vCPUs (Intel Xeon).", "melt, quench and vibrations of the glass with PET-MAD, 6 runs (108 atoms): 2,332 to 2,418 s each on 4 vCPUs (AMD EPYC).", "r²SCAN relaxation of the glass in our DFT code, 6 runs (108 atoms): 131 to 541 s each on 16 vCPUs (AMD EPYC).", "levels of the glass in our DFT code, once with HSE06 and twice with dielectric-dependent PBE0, 6 runs (108 atoms): 228 to 538 s each on 16 vCPUs (AMD EPYC, Intel Xeon).", "melt and quench of the insulator on the channel with PET-MAD, 10 runs (284 atoms): 704 to 1,969 s each on 16 vCPUs (AMD EPYC, Intel Xeon).", "r²SCAN relaxation of the stack in our DFT code, 10 runs (374 atoms): 364 to 1,286 s each on 16 vCPUs (AMD EPYC, Intel Xeon)."]}